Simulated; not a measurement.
{"formula": "Mg4Pt2Zn", "space_group": "R-3m", "property": "orbital make-up of the electronic states", "method": {"name": "r²SCAN, with Löwdin's projections of the states", "program": "our DFT code", "known_error": "In our tests on 61 crystals, our DFT code and VASP agreed within 0.05 eV on a centre and 1 point on a share nine times in ten, but another choice of orbitals often changes a share by 10 to 60% of itself, and typically moves a centre by 0.1 eV, or by 0.3 for an early metal's d and 0.7 for a metal's p."}, "notes": ["Our DFT code projects the states on free atoms' orbitals, made orthogonal by Löwdin's method, and our own script averages over energy, so counts and shares are approximate.", "A shell's centre is the mean energy of the middle 80% of its filled states, over all its element's atoms, and its marks are the means around their 10% and 90% points. Its count includes its share of the bonds, so a formally empty shell has one too.", "In our tests against measurement (in arXiv:1505.05245 and arXiv:2007.11150), r²SCAN put the d states of Zn and Cd 1.6 to 3.2 eV too high.", "Energies are from the Fermi level, and states are counted down to −12 eV, or −17 for Zn 3d. A shell may have gaps between its marks, so its centre is a mean and needn't be a level. Weight in a distant band can pull a mark far out, and the centre too.", "Densities of states are of both spins, and are converged to about 5%, except beside narrow peaks and in dips. Those at the Fermi level are averaged over about 0.1 eV, so beside a steep edge they take in its tail.", "These states are calculated without spin–orbit coupling, which would split Pt 5d."], "caution": "Some of these results are doubtful; see the notes after them.", "values": {"filled_shells": {"Pt 5d": {"electrons_per_atom": 9.5, "centre_eV": -3.37, "lower_mark_eV": -4.2, "upper_mark_eV": -2.5}, "Zn 3d": {"electrons_per_atom": 10.0, "centre_eV": -7.63, "lower_mark_eV": -7.7, "upper_mark_eV": -7.5}}, "states_at_the_fermi_level_per_eV_per_atom": 0.35, "mean_states_per_eV_per_atom_in_ranges_from_the_fermi_level": {"−1.5 to 0 eV": 0.29, "−0.3 to 0 eV": 0.37, "0 to 0.3 eV": 0.3, "0 to 1.5 eV": 0.28}, "shares_at_the_fermi_level_percent": {"Pt 5d": 12, "the rest": 88}, "states_at_the_fermi_level_per_eV_per_atom_of_its_element": {"Pt 5d": 0.14, "Zn 3d": 0.003}}, "structure": {"cell": {"a": 4.49, "c": 21.175}, "sites": [["Mg", "6c", 0, 0, 0.1312], ["Mg", "6c", 0, 0, 0.3869], ["Pt", "6c", 0, 0, 0.2579], ["Zn", "3a", 0, 0, 0]], "relaxed_in": "r²SCAN", "starting_structure": "a calculated one from the Alexandria database"}, "ground_state": {"method": "r²SCAN", "program": "our DFT code", "energy_above_hull_meV_per_atom": 30, "magnetic_order": "none"}, "notes_on_the_results": {"notes": ["Within 1.5 eV of the Fermi level the density of states, per eV and atom and averaged over about 0.1 eV, is highest (0.37) at −0.15 eV. Within 1.5 eV of the Fermi level it is lowest (0.18) at the lower end of that range.", "The rest of the states lies in shells that aren't named, such as most elements' outer s, or in no orbital, as between the atoms. At the Fermi level it is so large that the named shells are a poor description. Most metals' empty p shells aren't projected on, so their neighbours' counts and shares take in part of that weight."]}, "run_times": {"this_property": ["Our DFT code, r²SCAN single point with density of states (7 atoms, 9×9×9 k-mesh, 17×17×17 k-mesh for the density of states): 17 s on 16 vCPUs (AMD EPYC)."]}}